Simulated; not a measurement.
{"formula": "PtSi", "space_group": "P4/nmm", "property": "plasma frequency and Fermi velocity", "method": {"name": "r²SCAN", "program": "The DFT code and BoltzTraP2 26.3.1", "known_error": "In our tests on 28 metals, its plasma frequencies missed the measured ones by 13% in the median and were mostly too high, most of all in the magnets Fe and FeSn, at 1.7 and 2.6 times the measured."}, "notes": ["BoltzTraP2 interpolated the bands from 320 irreducible k-points. The sums over the Fermi surface are at 300 K, without spin–orbit coupling. The plasma frequency is Drude's, unscreened. All electrons are taken to have one mean free path λ, which isn't calculated. Correlations that make electrons heavier are left out."], "values": {"plasma_frequency_eV": 4.65, "rms_fermi_velocity_1e5_m_per_s": 10.3, "resistivity_times_mean_free_path_1e-16_ohm_m2": 24.3, "lowest_plasma_frequency_eV": 4.59, "highest_plasma_frequency_eV": 4.76, "resistivity_times_mean_free_path_along_best_axis_1e-16_ohm_m2": 22.1, "resistivity_times_mean_free_path_along_worst_axis_1e-16_ohm_m2": 25.5}, "measured": ["Measured on PtSi (Pnma): plasma energy 3.69 eV (film, IR ellipsometry)."], "structure": {"origin_choice": 2, "cell": {"a": 3.43, "c": 4.937}, "sites": [["Pt", "2c", 0.25, 0.25, 0.1783], ["Si", "2c", 0.25, 0.25, 0.6674]], "relaxed_in": "r²SCAN", "starting_structure": "a calculated one from the Alexandria database"}, "ground_state": {"method": "r²SCAN", "program": "dft", "energy_above_hull_meV_per_atom": 71, "magnetic_order": "none"}, "notes_on_the_results": {"notes": ["The plasma frequency is 4.59 eV in the ab plane and 4.76 along c, with a root mean square of 4.65.", "The resistivity times λ is 25.5 × 10⁻¹⁶ Ω m² in the ab plane and 22.1 along c, with a harmonic mean of 24.3.", "The remaining notes are on the crystal's structure and ground state.", "The crystal lies 71 meV per atom above another structure of this formula, a measured one (COD 2106969) in space group Pnma."]}, "run_times": {"this_property": ["r²SCAN single point with band energies, 3 runs (4 atoms, 720 k-points): from 4 s (bands at 126 k-points) to 7 s (bands at 320 k-points) on 4 vCPUs (AMD EPYC), summing to 15 s.", "BoltzTraP2, band interpolation and Boltzmann transport, 2 runs (4 atoms, 4 bands): 10 s (126 irreducible k-points) and 10 s (320 irreducible k-points) on 4 vCPUs (AMD EPYC).", "Together these used 2.3 vCPU-minutes."]}}